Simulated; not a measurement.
{"material": "AlN with Mg on 16.7% of the cation sites and Zr on 16.7% of the cation sites, stress-free", "series": ["AlN with 8 Mg on cation sites and 8 X on cation sites, in a cell of 48 formula units, stress-free: the element X changes", "AlN with n Mg on cation sites and n Zr on cation sites, in a cell of 48 formula units, stress-free: the number n changes", "AlN with 8 X on cation sites and 8 Zr on cation sites, in a cell of 48 formula units, stress-free: the element X changes"], "method": "Plane-wave PAW DFT in our DFT code, with static nuclei, in a neutral periodic cell of 48 formula units, Al32Mg8Zr8N48. Structures were searched with the learned potential PET-MAD, which also proposed the steps, and relaxed on r²SCAN+rVV10's forces at the k-point (¼, ¼, ¼). Values in r²SCAN, PBEsol and LDA are each relaxed again in that functional, on its own lattice, and HSE06's are single points on the r²SCAN+rVV10 structures. Energies, gaps and charges are taken on four k-points that include Γ, after a search for lower electronic states, which also tries spin in the main method, and in the others if the gap is narrow. A gap is between the last filled and the first empty level there, a defect's included. The smooth cutoff is centred at 570 eV, or 510 eV in HSE06. The cell's size and c/a are free, and it keeps its hexagonal or cubic shape. The cations are in one fixed quasi-random arrangement. Coordinations are Hoppe's effective ones, with their weighted bond lengths. The layered structure is the wurtzite's own cell, relaxed with each column's mean buckling held at zero, so it needn't be a minimum. Rock salt and zinc blende have a quasi-random arrangement of their own. Two cells' levels are lined up by the mean electrostatic potential at their N atoms. There is no vibrational, surface or interface energy.", "known_errors": ["The checks against measurements give mean differences, for r²SCAN+rVV10 unless another method is named. Our marks were set beforehand. A value's is in brackets, and changes between compositions or stresses have to be within 50% of their size, with 80% going the right way.", "The lattice constant a, against AlScN and GaScN films: 0.8% off on 13 values (mark 1%); the changes are 31% off; 9 of 9 go the right way. This met our marks.", "The ratio c/a, against AlScN, AlBN, GaScN and ZnMgO films: 0.9% off on 20 values (mark 1.5%); the changes are 33% off; 12 of 12 go the right way. This met our marks.", "The HSE06 gap, against AlScN, AlBN, AlYN and ZnMgO films: 12% off on 13 values (mark 10%); the changes are 39% off; 7 of 8 go the right way. This missed our marks.", "The dopant's share past which rock salt is lower than wurtzite, against where it first appears in films: 33% off on 4 values (mark 25%). This missed our marks. It's 49% against 35 to 40% in AlScN, 37% against 58% in ZnMgO, and 19% against 30% in AlCrN.", "Other dopants weren't checked, nor the effects of vacancies or strain.", "VASP's r²SCAN+rVV10 differs by 1% on 7 energies (of 339 meV per formula unit on average).", "In undoped crystals, on 33 energies (of 350 meV per formula unit on average), the differences from the RPA are 3% for r²SCAN+rVV10, 5% for r²SCAN, 9% for PBEsol, 6% for LDA and 4% for HSE06.", "A doped cell's stress-free phases are searched twice, the second time harder. So a lower form may remain.", "Another quasi-random arrangement of the dopants changed 36 energies between phases by 5% on average, and 27 meV per formula unit at most."], "energy_over_the_wurtzite_phase_meV_per_formula_unit": {"layered hexagonal (held flat)": {"r²SCAN+rVV10": 101.5, "r²SCAN": 111.4, "PBEsol": 68.5, "LDA": 62.5, "HSE06": 97.6, "methods_agree_on_the_sign": "yes"}, "rock salt": {"r²SCAN+rVV10": 139.2, "r²SCAN": 182.6, "PBEsol": 61.5, "LDA": 43.8, "HSE06": 138.6, "methods_agree_on_the_sign": "yes"}, "zinc blende": {"r²SCAN+rVV10": 63.1, "r²SCAN": 62.4, "PBEsol": 58.8, "LDA": 61.1, "HSE06": 67.8, "methods_agree_on_the_sign": "yes"}}, "lowest_of_these": {"r²SCAN+rVV10": "wurtzite", "r²SCAN": "wurtzite", "PBEsol": "wurtzite", "LDA": "wurtzite", "HSE06": "wurtzite"}, "changes": {"from": "AlN, stress-free", "the layered hexagonal (held flat) phase's energy over the wurtzite phase's, in meV per formula unit": {"r²SCAN+rVV10": -115.9, "r²SCAN": -116.0, "PBEsol": -116.2, "LDA": -118.7, "HSE06": -118.3, "methods_agree_on_the_sign": "yes"}, "the rock salt phase's energy over the wurtzite phase's, in meV per formula unit": {"r²SCAN+rVV10": -161.7, "r²SCAN": -159.6, "PBEsol": -147.2, "LDA": -150.2, "HSE06": -151.8, "methods_agree_on_the_sign": "yes"}, "the zinc blende phase's energy over the wurtzite phase's, in meV per formula unit": {"r²SCAN+rVV10": 15.2, "r²SCAN": 14.1, "PBEsol": 14.3, "LDA": 16.0, "HSE06": 15.5, "methods_agree_on_the_sign": "yes"}, "the wurtzite phase's gap, in eV": {"r²SCAN+rVV10": -2.52, "r²SCAN": -2.52, "PBEsol": -2.11, "LDA": -2.45, "HSE06": -2.47, "methods_agree_on_the_sign": "yes"}, "the wurtzite phase's last filled and first empty levels, in eV": {"HSE06": [0.86, -1.61]}}, "phases": {"wurtzite": {"search": "PET-MAD relaxed 51 starts, of which 51 kept this phase, and r²SCAN+rVV10 refined 2.", "r²SCAN+rVV10": {"a_A": 3.243, "c_A": 5.039, "c_over_a": 1.554, "mean_u": 0.3905, "least_and_most_buckling_of_a_column_A": [0.34, 0.66], "volume_per_cation_site_A3": 22.95, "by_element": {"Al": {"coordination": 3.9, "bond_A": 1.903, "bader_charge_e": 2.49}, "Mg": {"coordination": 3.9, "bond_A": 2.063, "bader_charge_e": 1.69}, "Zr": {"coordination": 4.0, "bond_A": 2.063, "bader_charge_e": 2.29}, "N": {"coordination": 3.8, "bond_A": 1.943, "bader_charge_e": -2.33}}}, "r²SCAN": {"a_A": 3.247, "c_A": 5.052}, "PBEsol": {"a_A": 3.251, "c_A": 5.034}, "LDA": {"a_A": 3.226, "c_A": 4.986}, "gap_eV": {"r²SCAN+rVV10": 2.37, "r²SCAN": 2.38, "PBEsol": 2.0, "LDA": 1.97, "HSE06": 3.16}}, "layered hexagonal (held flat)": {"r²SCAN+rVV10": {"a_A": 3.415, "c_A": 4.305, "c_over_a": 1.261, "mean_u": 0.5, "least_and_most_buckling_of_a_column_A": [0.0, 0.0], "volume_per_cation_site_A3": 21.74, "by_element": {"Al": {"coordination": 4.4, "bond_A": 1.964, "bader_charge_e": 2.51}, "Mg": {"coordination": 4.8, "bond_A": 2.102, "bader_charge_e": 1.7}, "Zr": {"coordination": 4.8, "bond_A": 2.1, "bader_charge_e": 2.3}, "N": {"coordination": 4.5, "bond_A": 2.004, "bader_charge_e": -2.34}}}, "r²SCAN": {"a_A": 3.42, "c_A": 4.311}, "PBEsol": {"a_A": 3.425, "c_A": 4.294}, "LDA": {"a_A": 3.399, "c_A": 4.256}, "gap_eV": {"r²SCAN+rVV10": 1.23, "r²SCAN": 1.26, "PBEsol": 0.93, "LDA": 0.87, "HSE06": 1.95}, "last_filled_and_first_empty_levels'_shifts_from_the_wurtzite_phase_eV": {"HSE06": [0.6, -0.6]}}, "rock salt": {"search": "PET-MAD relaxed 51 starts, of which 51 kept this phase, and r²SCAN+rVV10 refined 2.", "r²SCAN+rVV10": {"a_A": 4.208, "volume_per_cation_site_A3": 18.63, "by_element": {"Al": {"coordination": 5.8, "bond_A": 2.06, "bader_charge_e": 2.53}, "Zr": {"coordination": 5.8, "bond_A": 2.161, "bader_charge_e": 2.35}, "Mg": {"coordination": 5.8, "bond_A": 2.149, "bader_charge_e": 1.71}, "N": {"coordination": 5.7, "bond_A": 2.089, "bader_charge_e": -2.36}}}, "r²SCAN": {"a_A": 4.214}, "PBEsol": {"a_A": 4.211}, "LDA": {"a_A": 4.177}, "gap_eV": {"r²SCAN+rVV10": 1.95, "r²SCAN": 1.98, "PBEsol": 1.5, "LDA": 1.47, "HSE06": 2.65}, "last_filled_and_first_empty_levels'_shifts_from_the_wurtzite_phase_eV": {"HSE06": [0.14, -0.37]}}, "zinc blende": {"search": "PET-MAD relaxed 51 starts, of which 51 kept this phase, and r²SCAN+rVV10 refined 2.", "r²SCAN+rVV10": {"a_A": 4.521, "volume_per_cation_site_A3": 23.11, "by_element": {"Al": {"coordination": 3.9, "bond_A": 1.905, "bader_charge_e": 2.48}, "Zr": {"coordination": 4.0, "bond_A": 2.058, "bader_charge_e": 2.25}, "Mg": {"coordination": 4.0, "bond_A": 2.07, "bader_charge_e": 1.69}, "N": {"coordination": 3.8, "bond_A": 1.946, "bader_charge_e": -2.31}}}, "r²SCAN": {"a_A": 4.528}, "PBEsol": {"a_A": 4.528}, "LDA": {"a_A": 4.491}, "gap_eV": {"r²SCAN+rVV10": 2.47, "r²SCAN": 2.5, "PBEsol": 2.07, "LDA": 2.07, "HSE06": 3.17}, "last_filled_and_first_empty_levels'_shifts_from_the_wurtzite_phase_eV": {"HSE06": [-0.36, -0.35]}}}, "r²SCAN+rVV10_structure_of_the_wurtzite_phase": {"cell_A": [[9.729, 0.0, 0.0], [0.0, 11.234, 0.0], [0.0, 0.0, 10.078]], "fractional_positions": {"Al": "0.9935 0.0098 0.9988; 0.1666 0.2411 0.0021; 0.0025 0.1605 0.2505; 0.9930 0.0068 0.5030; 0.1591 0.2492 0.5037; 0.9985 0.1693 0.7503; 0.1672 0.4085 0.7485; 0.9960 0.6739 0.2593; 0.1618 0.9306 0.2522; 0.9946 0.4965 0.5162; 0.9878 0.6682 0.7473; 0.1649 0.9325 0.7517; 0.3297 0.1668 0.2576; 0.5048 0.4031 0.2541; 0.5074 0.2448 0.5079; 0.3376 0.4930 0.0059; 0.5053 0.7536 0.9911; 0.5048 0.9277 0.2579; 0.5128 0.7570 0.5097; 0.4995 0.9142 0.7489; 0.8319 0.2392 0.9945; 0.6674 0.1567 0.2565; 0.6703 0.9971 0.5027; 0.8327 0.2435 0.5072; 0.6703 0.1603 0.7446; 0.8258 0.4103 0.7480; 0.6584 0.4998 0.9916; 0.8353 0.9248 0.2554; 0.6730 0.5004 0.5125; 0.8303 0.7557 0.5070; 0.6701 0.6685 0.7541; 0.8359 0.9224 0.7523", "Mg": "0.1646 0.4063 0.2483; 0.3394 0.0006 0.0018; 0.3392 0.0058 0.4924; 0.3314 0.1606 0.7382; 0.5036 0.4151 0.7445; 0.3422 0.6653 0.7583; 0.6693 0.9932 0.9962; 0.8259 0.7619 0.9948", "Zr": "0.9975 0.4946 0.9836; 0.1561 0.7636 0.9815; 0.1665 0.7607 0.5115; 0.5016 0.2467 0.9890; 0.3340 0.6710 0.2280; 0.3333 0.4909 0.4934; 0.8351 0.4079 0.2517; 0.6712 0.6703 0.2436", "N": "0.9972 0.0025 0.1914; 0.1627 0.2349 0.1896; 0.9949 0.1680 0.4401; 0.1462 0.4145 0.4512; 0.9987 0.0069 0.6896; 0.1506 0.2536 0.6889; 0.9992 0.1735 0.9409; 0.1804 0.4086 0.9439; 0.9965 0.5153 0.1907; 0.1506 0.7620 0.1994; 0.9910 0.6609 0.4515; 0.1479 0.9249 0.4382; 0.9961 0.4982 0.7095; 0.1529 0.7574 0.7182; 0.9889 0.6652 0.9323; 0.1547 0.9358 0.9392; 0.3343 0.0008 0.2162; 0.5043 0.2425 0.2023; 0.3323 0.1904 0.4446; 0.5230 0.4103 0.4431; 0.3327 0.9816 0.6922; 0.5150 0.2420 0.6918; 0.3246 0.1714 0.9442; 0.4971 0.4261 0.9487; 0.3468 0.4891 0.2018; 0.5055 0.7681 0.1846; 0.3469 0.6755 0.4409; 0.5180 0.9098 0.4417; 0.3195 0.4952 0.6901; 0.5150 0.7499 0.6926; 0.3370 0.6610 0.9785; 0.4997 0.9044 0.9335; 0.6699 0.9992 0.2046; 0.8333 0.2348 0.1876; 0.6716 0.1637 0.4449; 0.8339 0.4141 0.4571; 0.6702 0.9973 0.6908; 0.8339 0.2485 0.6932; 0.6786 0.1651 0.9314; 0.8156 0.4056 0.9441; 0.6593 0.4900 0.1860; 0.8440 0.7606 0.2047; 0.6715 0.6640 0.4496; 0.8365 0.9172 0.4465; 0.6808 0.5081 0.6955; 0.8322 0.7540 0.6944; 0.6587 0.6600 0.9476; 0.8489 0.9261 0.9340"}}, "run_times": ["one phase's search with PET-MAD, and its r²SCAN+rVV10 relaxations in our DFT code (96 atoms): 170 s on 4 vCPUs (AMD EPYC).", "one phase's search with PET-MAD, and its r²SCAN+rVV10 relaxations in our DFT code, 5 runs (96 atoms): 145 to 234 s each on 8 vCPUs (AMD EPYC).", "one route's r²SCAN+rVV10 relaxations and elastic bands in our DFT code, with starts and steps from PET-MAD (96 atoms): 626 s on 8 vCPUs (AMD EPYC).", "r²SCAN+rVV10 single points in our DFT code, with a search for lower electronic states and Bader charges (96 atoms): 475 s on 16 vCPUs (AMD EPYC).", "the phases, bands and saddle relaxed again in r²SCAN, in our DFT code, with steps from PET-MAD (96 atoms): 685 s on 8 vCPUs (AMD EPYC).", "r²SCAN single points in our DFT code, with a search for lower electronic states (96 atoms): 226 s on 16 vCPUs (AMD EPYC).", "the phases, bands and saddle relaxed again in PBEsol, in our DFT code, with steps from PET-MAD (96 atoms): 533 s on 8 vCPUs (AMD EPYC).", "PBEsol single points in our DFT code, with a search for lower electronic states (96 atoms): 72 s on 16 vCPUs (AMD EPYC).", "the phases, bands and saddle relaxed again in LDA, in our DFT code, with steps from PET-MAD (96 atoms): 475 s on 8 vCPUs (AMD EPYC).", "LDA single points in our DFT code, with a search for lower electronic states (96 atoms): 62 s on 16 vCPUs (AMD EPYC).", "HSE06 single points in our DFT code, with a search for lower electronic states (96 atoms): 72 s on one H200."]}